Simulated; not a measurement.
{"formula": "LiAsF6·3H2O", "space_group": "P6_3mc", "property": "refractive index and optical absorption", "method": {"name": "r²SCAN+rVV10 by independent particles, moved to HSE06's gap, without excitons, local fields, phonons or spin–orbit coupling", "program": "dft", "known_error": "In our tests on 54 crystals with direct gaps over 1.2 eV, it missed the refractive index measured below the gap by 3% on average, while Abbe numbers were about a quarter too high, and absorption near the edge was often only half the measured."}, "notes": ["Local fields would lower the index and the absorption most for light polarised perpendicular to its chains.", "The onsets share the error of HSE06's gap. In our tests on 19 crystals other than halides to which it gave over 6 eV, HSE06 missed the measured gap, mostly an edge of absorption, by 0.65 eV on average, and was usually too narrow.", "The remaining notes are on the crystal's structure and ground state.", "The gap in r²SCAN+rVV10 is typically 20 to 30% too narrow, by our tests."], "structure": {"cell": {"a": 8.269, "c": 5.285}, "sites": [["Li", "2a", 0, 0, -0.0043], ["H", "12d", 0.0597, 0.3049, 0.2399], ["As", "2b", "1/3", "2/3", 0.8844], ["O", "6c", 0.1115, 0.8885, 0.2461], ["F", "6c", 0.2338, 0.7662, 0.6971], ["F", "6c", 0.4328, 0.5672, 0.076]], "relaxed_in": "r²SCAN+rVV10", "starting_structure": "a calculated one from the Materials Project"}, "values": {"refractive_index_at_long_wavelengths": 1.42, "electronic_permittivity": 2.02, "refractive_index_at_589_nm": 1.43, "refractive_index_at_589_nm_by_polarisation": {"across c": 1.44, "along c": 1.41}, "birefringence_at_long_wavelengths": 0.026, "birefringence_at_589_nm": 0.026, "abbe_number": 99, "onset_of_direct_absorption_at_1_per_μm_eV": 6.53, "onset_above_band_gap_eV": 0.27, "onset_of_direct_absorption_at_10_per_μm_eV": 8.92, "direct_absorption_at_589_nm_per_μm": 0, "efficiency_of_an_ideal_solar_cell_0.5_μm_thick_by_direct_absorption_percent": 0.0}, "ground_state": {"method": "r²SCAN+rVV10", "program": "dft", "energy_above_hull_meV_per_atom": 0, "magnetic_order": "none"}, "notes_on_the_results": {"notes": ["Every transition is moved up by 1.45 eV, which makes the least direct gap 6.27 eV, as in HSE06. That is also its band gap, to within 0.02 eV.", "The transition across r²SCAN+rVV10's least direct gap, at Γ, is weak: its Kane energy 2|p|²/m is 0.31 eV, as a mean over polarisations (0.00 across c and 0.94 along c). The first transition at that point whose mean Kane energy is 1 eV or more lies 2.33 eV higher.", "Some polarisation reaches 1 per μm at 6.29 eV, and at 7.21 eV all of them do, a spread of 0.93 eV. By axis, it is first reached at 7.21 eV across c and 6.29 eV along c.", "Up to 13 eV, the mean ε₂, smoothed, has peaks of 1.2 at 9.8 eV and 0.29 at 10.8 eV."]}, "run_times": {"this_property": ["HSE06 single point with band energies (34 atoms, 36 k-points, bands at 1 k-point): 37 s on 16 vCPUs (AMD EPYC).", "r²SCAN+rVV10 single point with independent-particle optics (34 atoms, 96 k-points, 79 empty bands): 12 min on 4 vCPUs (AMD EPYC).", "r²SCAN+rVV10 single point with independent-particle optics (34 atoms, 96 k-points, 1 k-point for the optics, 54 empty bands): 19 s on 16 vCPUs (AMD EPYC).", "Together these used 64 vCPU-minutes."]}}